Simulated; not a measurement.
{"series": "on Si(111), with one H on each top Si atom: a precursor of Al binds at Si–H and loses Me as CH₄", "what_changes": "the rest of the precursor", "about": "These values are gathered from the members' own records, and the series may have further members that aren't given here. A pair of members is compared in the methods that have both. The methods disagree on it if two put it in opposite orders, each by more than any stated margin, and it's otherwise too close to tell if one is within that margin. Signs are counted likewise. A percentage is null where the mean size is within the margin. Agreement between methods doesn't show that they're right.", "quantities": [{"quantity": "the barrier from the lowest earlier minimum on the surface to the saddle, in eV", "methods_and_checks": ["Plane-wave PAW DFT on slabs in VASP 6.6.1, with no zero-point terms. A learned potential proposed the structures, r²SCAN+rVV10 converged them, and any other method is a single point on those. This sort of step hasn't been checked against measurements. Where 17 of our saddles' energies from the gas were set against experiments, mostly for small molecules on silicon and metals, r²SCAN+rVV10 was off by 0.38 eV on average (70% of their mean size), and too low in 16. On the same structures the error was 0.30 eV (55%) in rev-vdW-DF2, 0.28 eV (51%) in RPBE. These checks, and any counts of repeated searches, are from calculations in our DFT code, another code. On our DFT code's structures for 81 cases, VASP's barriers and energies differed from that code's by a mean 0.016 eV in r²SCAN+rVV10 (1.4% of their mean size), by 0.009 eV or less in HSE06-D3(BJ) and RPBE (under 1%), and by 0.031 eV in rev-vdW-DF2 (3%). In the 38 quickest of 64 cases that were repeated whole, r²SCAN+rVV10's values differed by a median 0.013 eV (1%). But three of those searches ended with another path or site, and had values up to fourfold, or 1.5 eV, apart. RPBE has no dispersion term, so can put a state that dispersion binds, as it does a large adsorbed molecule, far too high. The methods' agreement is therefore also counted without it. A value “on a cluster” is a hybrid's on the slab, corrected to the named method on a cluster that is cut from it, and so isn't independent of that hybrid's."], "members": [{"member": "AlMe₂(OiPr) monomer", "r²SCAN+rVV10": 1.09, "CCSD(T) on a cluster": 1.45, "HSE06-D3(BJ)": 1.17, "rev-vdW-DF2": 1.1, "RPBE": 1.23, "ωB97M-V on a cluster": 1.49}, {"member": "AlMe₃ monomer", "r²SCAN+rVV10": 0.96, "CCSD(T) on a cluster": 1.3, "HSE06-D3(BJ)": 1.03, "rev-vdW-DF2": 0.95, "RPBE": 1.17, "ωB97M-V on a cluster": 1.34}], "agreement": {"margin": 0.03, "all methods but CCSD(T) on a cluster and RPBE and ωB97M-V on a cluster": {"on_each_member's_sign": {"agree": 2, "disagree": 0}, "on_each_pair's_order": {"agree": 1, "disagree": 0}}, "all methods": {"on_each_member's_sign": {"agree": 2, "disagree": 0}, "on_each_pair's_order": {"agree": 1, "disagree": 0}}, "HSE06-D3(BJ) against r²SCAN+rVV10": {"on_each_member's_sign": {"agree": 2, "disagree": 0}, "on_each_pair's_order": {"agree": 1, "disagree": 0}, "mean_difference": 0.075, "mean_absolute_difference_as_percent_of_the_mean_size": 7.3, "mean_absolute_difference_in_changes_between_members_as_percent_of_their_mean_size": 7.7}, "rev-vdW-DF2 against r²SCAN+rVV10": {"on_each_member's_sign": {"agree": 2, "disagree": 0}, "on_each_pair's_order": {"agree": 1, "disagree": 0}, "mean_difference": 0.0, "mean_absolute_difference_as_percent_of_the_mean_size": 1.0, "mean_absolute_difference_in_changes_between_members_as_percent_of_their_mean_size": 15.4}, "CCSD(T) on a cluster against r²SCAN+rVV10": {"on_each_member's_sign": {"agree": 2, "disagree": 0}, "on_each_pair's_order": {"agree": 1, "disagree": 0}, "mean_difference": 0.35, "mean_absolute_difference_as_percent_of_the_mean_size": 34.1, "mean_absolute_difference_in_changes_between_members_as_percent_of_their_mean_size": 15.4}, "RPBE against r²SCAN+rVV10": {"on_each_member's_sign": {"agree": 2, "disagree": 0}, "on_each_pair's_order": {"agree": 1, "disagree": 0}, "mean_difference": 0.175, "mean_absolute_difference_as_percent_of_the_mean_size": 17.1, "mean_absolute_difference_in_changes_between_members_as_percent_of_their_mean_size": 53.8}, "ωB97M-V on a cluster against r²SCAN+rVV10": {"on_each_member's_sign": {"agree": 2, "disagree": 0}, "on_each_pair's_order": {"agree": 1, "disagree": 0}, "mean_difference": 0.39, "mean_absolute_difference_as_percent_of_the_mean_size": 38.0, "mean_absolute_difference_in_changes_between_members_as_percent_of_their_mean_size": 15.4}}}, {"quantity": "the largest rise on the whole way from the reactants to the products, any desorption included, in eV", "methods_and_checks": ["Plane-wave PAW DFT on slabs in VASP 6.6.1, with no zero-point terms. A learned potential proposed the structures, r²SCAN+rVV10 converged them, and any other method is a single point on those. This sort of step hasn't been checked against measurements. Where 17 of our saddles' energies from the gas were set against experiments, mostly for small molecules on silicon and metals, r²SCAN+rVV10 was off by 0.38 eV on average (70% of their mean size), and too low in 16. On the same structures the error was 0.30 eV (55%) in rev-vdW-DF2, 0.28 eV (51%) in RPBE. These checks, and any counts of repeated searches, are from calculations in our DFT code, another code. On our DFT code's structures for 81 cases, VASP's barriers and energies differed from that code's by a mean 0.016 eV in r²SCAN+rVV10 (1.4% of their mean size), by 0.009 eV or less in HSE06-D3(BJ) and RPBE (under 1%), and by 0.031 eV in rev-vdW-DF2 (3%). In the 38 quickest of 64 cases that were repeated whole, r²SCAN+rVV10's values differed by a median 0.013 eV (1%). But three of those searches ended with another path or site, and had values up to fourfold, or 1.5 eV, apart. RPBE has no dispersion term, so can put a state that dispersion binds, as it does a large adsorbed molecule, far too high. The methods' agreement is therefore also counted without it. A value “on a cluster” is a hybrid's on the slab, corrected to the named method on a cluster that is cut from it, and so isn't independent of that hybrid's."], "members": [{"member": "AlMe₂(OiPr) monomer", "r²SCAN+rVV10": 1.09, "CCSD(T) on a cluster": 1.45, "HSE06-D3(BJ)": 1.17, "rev-vdW-DF2": 1.1, "RPBE": 1.62, "ωB97M-V on a cluster": 1.49}, {"member": "AlMe₃ monomer", "r²SCAN+rVV10": 0.96, "CCSD(T) on a cluster": 1.3, "HSE06-D3(BJ)": 1.03, "rev-vdW-DF2": 0.95, "RPBE": 1.33, "ωB97M-V on a cluster": 1.34}], "agreement": {"margin": 0.03, "all methods but CCSD(T) on a cluster and RPBE and ωB97M-V on a cluster": {"on_each_member's_sign": {"agree": 2, "disagree": 0}, "on_each_pair's_order": {"agree": 1, "disagree": 0}}, "all methods": {"on_each_member's_sign": {"agree": 2, "disagree": 0}, "on_each_pair's_order": {"agree": 1, "disagree": 0}}, "HSE06-D3(BJ) against r²SCAN+rVV10": {"on_each_member's_sign": {"agree": 2, "disagree": 0}, "on_each_pair's_order": {"agree": 1, "disagree": 0}, "mean_difference": 0.075, "mean_absolute_difference_as_percent_of_the_mean_size": 7.3, "mean_absolute_difference_in_changes_between_members_as_percent_of_their_mean_size": 7.7}, "rev-vdW-DF2 against r²SCAN+rVV10": {"on_each_member's_sign": {"agree": 2, "disagree": 0}, "on_each_pair's_order": {"agree": 1, "disagree": 0}, "mean_difference": 0.0, "mean_absolute_difference_as_percent_of_the_mean_size": 1.0, "mean_absolute_difference_in_changes_between_members_as_percent_of_their_mean_size": 15.4}, "CCSD(T) on a cluster against r²SCAN+rVV10": {"on_each_member's_sign": {"agree": 2, "disagree": 0}, "on_each_pair's_order": {"agree": 1, "disagree": 0}, "mean_difference": 0.35, "mean_absolute_difference_as_percent_of_the_mean_size": 34.1, "mean_absolute_difference_in_changes_between_members_as_percent_of_their_mean_size": 15.4}, "RPBE against r²SCAN+rVV10": {"on_each_member's_sign": {"agree": 2, "disagree": 0}, "on_each_pair's_order": {"agree": 1, "disagree": 0}, "mean_difference": 0.45, "mean_absolute_difference_as_percent_of_the_mean_size": 43.9, "mean_absolute_difference_in_changes_between_members_as_percent_of_their_mean_size": 123.1}, "ωB97M-V on a cluster against r²SCAN+rVV10": {"on_each_member's_sign": {"agree": 2, "disagree": 0}, "on_each_pair's_order": {"agree": 1, "disagree": 0}, "mean_difference": 0.39, "mean_absolute_difference_as_percent_of_the_mean_size": 38.0, "mean_absolute_difference_in_changes_between_members_as_percent_of_their_mean_size": 15.4}}}, {"quantity": "the saddle's energy from the gas, in eV", "methods_and_checks": ["Plane-wave PAW DFT on slabs in VASP 6.6.1, with no zero-point terms. A learned potential proposed the structures, r²SCAN+rVV10 converged them, and any other method is a single point on those. This sort of step hasn't been checked against measurements. Where 17 of our saddles' energies from the gas were set against experiments, mostly for small molecules on silicon and metals, r²SCAN+rVV10 was off by 0.38 eV on average (70% of their mean size), and too low in 16. On the same structures the error was 0.30 eV (55%) in rev-vdW-DF2, 0.28 eV (51%) in RPBE. These checks, and any counts of repeated searches, are from calculations in our DFT code, another code. On our DFT code's structures for 81 cases, VASP's barriers and energies differed from that code's by a mean 0.016 eV in r²SCAN+rVV10 (1.4% of their mean size), by 0.009 eV or less in HSE06-D3(BJ) and RPBE (under 1%), and by 0.031 eV in rev-vdW-DF2 (3%). In the 38 quickest of 64 cases that were repeated whole, r²SCAN+rVV10's values differed by a median 0.013 eV (1%). But three of those searches ended with another path or site, and had values up to fourfold, or 1.5 eV, apart. RPBE has no dispersion term, so can put a state that dispersion binds, as it does a large adsorbed molecule, far too high. The methods' agreement is therefore also counted without it. A value “on a cluster” is a hybrid's on the slab, corrected to the named method on a cluster that is cut from it, and so isn't independent of that hybrid's."], "members": [{"member": "AlMe₂(OiPr) monomer", "r²SCAN+rVV10": 0.6, "CCSD(T) on a cluster": 0.88, "HSE06-D3(BJ)": 0.54, "rev-vdW-DF2": 0.58, "RPBE": 1.62, "ωB97M-V on a cluster": 0.91}, {"member": "AlMe₃ monomer", "r²SCAN+rVV10": 0.54, "CCSD(T) on a cluster": 0.81, "HSE06-D3(BJ)": 0.48, "rev-vdW-DF2": 0.49, "RPBE": 1.33, "ωB97M-V on a cluster": 0.85}], "agreement": {"margin": 0.03, "all methods but CCSD(T) on a cluster and RPBE and ωB97M-V on a cluster": {"on_each_member's_sign": {"agree": 2, "disagree": 0}, "on_each_pair's_order": {"agree": 1, "disagree": 0}}, "all methods": {"on_each_member's_sign": {"agree": 2, "disagree": 0}, "on_each_pair's_order": {"agree": 1, "disagree": 0}}, "HSE06-D3(BJ) against r²SCAN+rVV10": {"on_each_member's_sign": {"agree": 2, "disagree": 0}, "on_each_pair's_order": {"agree": 1, "disagree": 0}, "mean_difference": -0.06, "mean_absolute_difference_as_percent_of_the_mean_size": 10.5, "mean_absolute_difference_in_changes_between_members_as_percent_of_their_mean_size": 0.0}, "rev-vdW-DF2 against r²SCAN+rVV10": {"on_each_member's_sign": {"agree": 2, "disagree": 0}, "on_each_pair's_order": {"agree": 1, "disagree": 0}, "mean_difference": -0.035, "mean_absolute_difference_as_percent_of_the_mean_size": 6.1, "mean_absolute_difference_in_changes_between_members_as_percent_of_their_mean_size": 50.0}, "CCSD(T) on a cluster against r²SCAN+rVV10": {"on_each_member's_sign": {"agree": 2, "disagree": 0}, "on_each_pair's_order": {"agree": 1, "disagree": 0}, "mean_difference": 0.275, "mean_absolute_difference_as_percent_of_the_mean_size": 48.2, "mean_absolute_difference_in_changes_between_members_as_percent_of_their_mean_size": 16.7}, "RPBE against r²SCAN+rVV10": {"on_each_member's_sign": {"agree": 2, "disagree": 0}, "on_each_pair's_order": {"agree": 1, "disagree": 0}, "mean_difference": 0.905, "mean_absolute_difference_as_percent_of_the_mean_size": 158.8, "mean_absolute_difference_in_changes_between_members_as_percent_of_their_mean_size": 383.3}, "ωB97M-V on a cluster against r²SCAN+rVV10": {"on_each_member's_sign": {"agree": 2, "disagree": 0}, "on_each_pair's_order": {"agree": 1, "disagree": 0}, "mean_difference": 0.31, "mean_absolute_difference_as_percent_of_the_mean_size": 54.4, "mean_absolute_difference_in_changes_between_members_as_percent_of_their_mean_size": 0.0}}}, {"quantity": "the adsorption energy, in eV", "methods_and_checks": ["Plane-wave PAW DFT on slabs in VASP 6.6.1, with no zero-point terms. A learned potential proposed the structures, r²SCAN+rVV10 converged them, and any other method is a single point on those. This sort of step hasn't been checked against measurements. Where 17 of our saddles' energies from the gas were set against experiments, mostly for small molecules on silicon and metals, r²SCAN+rVV10 was off by 0.38 eV on average (70% of their mean size), and too low in 16. On the same structures the error was 0.30 eV (55%) in rev-vdW-DF2, 0.28 eV (51%) in RPBE. These checks, and any counts of repeated searches, are from calculations in our DFT code, another code. On our DFT code's structures for 81 cases, VASP's barriers and energies differed from that code's by a mean 0.016 eV in r²SCAN+rVV10 (1.4% of their mean size), by 0.009 eV or less in HSE06-D3(BJ) and RPBE (under 1%), and by 0.031 eV in rev-vdW-DF2 (3%). In the 38 quickest of 64 cases that were repeated whole, r²SCAN+rVV10's values differed by a median 0.013 eV (1%). But three of those searches ended with another path or site, and had values up to fourfold, or 1.5 eV, apart. RPBE has no dispersion term, so can put a state that dispersion binds, as it does a large adsorbed molecule, far too high. The methods' agreement is therefore also counted without it. A value “on a cluster” is a hybrid's on the slab, corrected to the named method on a cluster that is cut from it, and so isn't independent of that hybrid's."], "members": [{"member": "AlMe₂(OiPr) monomer", "r²SCAN+rVV10": -0.49, "CCSD(T) on a cluster": -0.57, "HSE06-D3(BJ)": -0.64, "rev-vdW-DF2": -0.52, "RPBE": 0.39, "ωB97M-V on a cluster": -0.58}, {"member": "AlMe₃ monomer", "r²SCAN+rVV10": -0.42, "CCSD(T) on a cluster": -0.49, "HSE06-D3(BJ)": -0.56, "rev-vdW-DF2": -0.46, "RPBE": 0.15, "ωB97M-V on a cluster": -0.49}], "agreement": {"margin": 0.03, "all methods but CCSD(T) on a cluster and RPBE and ωB97M-V on a cluster": {"on_each_member's_sign": {"agree": 2, "disagree": 0}, "on_each_pair's_order": {"agree": 1, "disagree": 0}}, "all methods": {"on_each_member's_sign": {"agree": 0, "disagree": 2}, "on_each_pair's_order": {"agree": 0, "disagree": 1}}, "HSE06-D3(BJ) against r²SCAN+rVV10": {"on_each_member's_sign": {"agree": 2, "disagree": 0}, "on_each_pair's_order": {"agree": 1, "disagree": 0}, "mean_difference": -0.145, "mean_absolute_difference_as_percent_of_the_mean_size": 31.9, "mean_absolute_difference_in_changes_between_members_as_percent_of_their_mean_size": 14.3}, "rev-vdW-DF2 against r²SCAN+rVV10": {"on_each_member's_sign": {"agree": 2, "disagree": 0}, "on_each_pair's_order": {"agree": 1, "disagree": 0}, "mean_difference": -0.035, "mean_absolute_difference_as_percent_of_the_mean_size": 7.7, "mean_absolute_difference_in_changes_between_members_as_percent_of_their_mean_size": 14.3}, "CCSD(T) on a cluster against r²SCAN+rVV10": {"on_each_member's_sign": {"agree": 2, "disagree": 0}, "on_each_pair's_order": {"agree": 1, "disagree": 0}, "mean_difference": -0.075, "mean_absolute_difference_as_percent_of_the_mean_size": 16.5, "mean_absolute_difference_in_changes_between_members_as_percent_of_their_mean_size": 14.3}, "RPBE against r²SCAN+rVV10": {"on_each_member's_sign": {"agree": 0, "disagree": 2}, "on_each_pair's_order": {"agree": 0, "disagree": 1}, "mean_difference": 0.725, "mean_absolute_difference_as_percent_of_the_mean_size": 159.3, "mean_absolute_difference_in_changes_between_members_as_percent_of_their_mean_size": 442.9}, "ωB97M-V on a cluster against r²SCAN+rVV10": {"on_each_member's_sign": {"agree": 2, "disagree": 0}, "on_each_pair's_order": {"agree": 1, "disagree": 0}, "mean_difference": -0.08, "mean_absolute_difference_as_percent_of_the_mean_size": 17.6, "mean_absolute_difference_in_changes_between_members_as_percent_of_their_mean_size": 28.6}}}, {"quantity": "the reaction energy, in eV", "methods_and_checks": ["Plane-wave PAW DFT on slabs in VASP 6.6.1, with no zero-point terms. A learned potential proposed the structures, r²SCAN+rVV10 converged them, and any other method is a single point on those. This sort of step hasn't been checked against measurements. Where 17 of our saddles' energies from the gas were set against experiments, mostly for small molecules on silicon and metals, r²SCAN+rVV10 was off by 0.38 eV on average (70% of their mean size), and too low in 16. On the same structures the error was 0.30 eV (55%) in rev-vdW-DF2, 0.28 eV (51%) in RPBE. These checks, and any counts of repeated searches, are from calculations in our DFT code, another code. On our DFT code's structures for 81 cases, VASP's barriers and energies differed from that code's by a mean 0.016 eV in r²SCAN+rVV10 (1.4% of their mean size), by 0.009 eV or less in HSE06-D3(BJ) and RPBE (under 1%), and by 0.031 eV in rev-vdW-DF2 (3%). In the 38 quickest of 64 cases that were repeated whole, r²SCAN+rVV10's values differed by a median 0.013 eV (1%). But three of those searches ended with another path or site, and had values up to fourfold, or 1.5 eV, apart. RPBE has no dispersion term, so can put a state that dispersion binds, as it does a large adsorbed molecule, far too high. The methods' agreement is therefore also counted without it. A value “on a cluster” is a hybrid's on the slab, corrected to the named method on a cluster that is cut from it, and so isn't independent of that hybrid's."], "members": [{"member": "AlMe₂(OiPr) monomer", "r²SCAN+rVV10": -0.71, "CCSD(T) on a cluster": -0.76, "HSE06-D3(BJ)": -0.88, "rev-vdW-DF2": -0.76, "RPBE": -0.28, "ωB97M-V on a cluster": -0.69}, {"member": "AlMe₃ monomer", "r²SCAN+rVV10": -0.69, "CCSD(T) on a cluster": -0.74, "HSE06-D3(BJ)": -0.86, "rev-vdW-DF2": -0.74, "RPBE": -0.39, "ωB97M-V on a cluster": -0.67}], "agreement": {"margin": 0.03, "all methods but CCSD(T) on a cluster and RPBE and ωB97M-V on a cluster": {"on_each_member's_sign": {"agree": 2, "disagree": 0}, "on_each_pair's_order": {"agree": 0, "disagree": 0, "too_close_to_tell": 1}}, "all methods": {"on_each_member's_sign": {"agree": 2, "disagree": 0}, "on_each_pair's_order": {"agree": 0, "disagree": 0, "too_close_to_tell": 1}}, "HSE06-D3(BJ) against r²SCAN+rVV10": {"on_each_member's_sign": {"agree": 2, "disagree": 0}, "on_each_pair's_order": {"agree": 0, "disagree": 0, "too_close_to_tell": 1}, "mean_difference": -0.17, "mean_absolute_difference_as_percent_of_the_mean_size": 24.3, "mean_absolute_difference_in_changes_between_members_as_percent_of_their_mean_size": null}, "rev-vdW-DF2 against r²SCAN+rVV10": {"on_each_member's_sign": {"agree": 2, "disagree": 0}, "on_each_pair's_order": {"agree": 0, "disagree": 0, "too_close_to_tell": 1}, "mean_difference": -0.05, "mean_absolute_difference_as_percent_of_the_mean_size": 7.1, "mean_absolute_difference_in_changes_between_members_as_percent_of_their_mean_size": null}, "CCSD(T) on a cluster against r²SCAN+rVV10": {"on_each_member's_sign": {"agree": 2, "disagree": 0}, "on_each_pair's_order": {"agree": 0, "disagree": 0, "too_close_to_tell": 1}, "mean_difference": -0.05, "mean_absolute_difference_as_percent_of_the_mean_size": 7.1, "mean_absolute_difference_in_changes_between_members_as_percent_of_their_mean_size": null}, "RPBE against r²SCAN+rVV10": {"on_each_member's_sign": {"agree": 2, "disagree": 0}, "on_each_pair's_order": {"agree": 0, "disagree": 0, "too_close_to_tell": 1}, "mean_difference": 0.365, "mean_absolute_difference_as_percent_of_the_mean_size": 52.1, "mean_absolute_difference_in_changes_between_members_as_percent_of_their_mean_size": null}, "ωB97M-V on a cluster against r²SCAN+rVV10": {"on_each_member's_sign": {"agree": 2, "disagree": 0}, "on_each_pair's_order": {"agree": 0, "disagree": 0, "too_close_to_tell": 1}, "mean_difference": 0.02, "mean_absolute_difference_as_percent_of_the_mean_size": 2.9, "mean_absolute_difference_in_changes_between_members_as_percent_of_their_mean_size": null}}}]}